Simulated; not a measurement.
{"formula": "SrSF", "space_group": "Cmce", "property": "electronic permittivity and Born charges", "method": {"name": "HSE06 perturbation theory, with the ions held, on the structure from r²SCAN", "program": "dft", "known_error": "In our tests of HSE06 on 19 crystals without moments, the electronic permittivity was typically 2% from the measured one, and at worst 35% too low."}, "notes": ["The indices and the reflectance, at normal incidence, hold well below the gap and above the vibrations, and the polarisability is by Clausius and Mossotti's relation. A single permittivity is a mean over directions, and the single index and the reflectance follow from the mean electronic permittivity. The principal indices are listed lowest first, and the birefringence is their spread.", "Tensors have x along a and y in the plane of a and b, and a Born tensor is that of the atom at its site's listed position, with a row for each direction of the field.", "The structure's stability wasn't tested in HSE06.", "The remaining notes are on the crystal's structure and ground state.", "The gap in r²SCAN is typically 20 to 30% too narrow, by our tests."], "caution": "Some of these results are doubtful; see the notes after them.", "values": {"electronic_permittivity": 3.5, "refractive_index": 1.87, "principal_refractive_indices": [1.69, 1.954, 1.956], "birefringence": 0.267, "reflectance_below_the_gap": 0.092, "electronic_polarisability_Å3_per_formula_unit": 6.54, "electronic_permittivity_tensor": [[2.85, 0, 0], [0, 3.82, 0], [0, 0, 3.83]], "born_charges_e": [{"site": "Sr", "mean": 2.51, "tensor": [[2.59, 0, 0], [0, 2.47, -0.21], [0, 0.14, 2.47]]}, {"site": "S", "mean": -1.14, "tensor": [[-1.01, 0, 0], [0, -1.2, -0.44], [0, -0.44, -1.2]]}, {"site": "F", "mean": -1.37, "tensor": [[-1.58, 0, 0.06], [0, -1.27, 0], [0.1, 0, -1.27]]}]}, "structure": {"cell": {"a": 13.201, "b": 6.047, "c": 6.042}, "sites": [["Sr", "8d", 0.1489, 0, 0], ["S", "8f", 0, 0.1234, 0.3766], ["F", "8e", 0.25, 0.2573, 0.25]], "relaxed_in": "r²SCAN", "starting_structure": "a calculated one from the Alexandria database"}, "ground_state": {"method": "r²SCAN", "program": "dft", "energy_above_hull_meV_per_atom": 13, "magnetic_order": "none"}, "notes_on_the_results": {"notes": ["Those differ slightly, which adds to the error of any difference between the runs, and can by itself fail a check.", "The field's k-mesh was a little too coarse. So HSE06's response is corrected by two thirds of the change that r²SCAN shows from that mesh to a converged one, since HSE06's electronic permittivity changed by about that share in our tests. Uncorrected, the mean electronic permittivity is 3.45."]}, "run_times": {"this_property": ["HSE06 single point (12 atoms, 16 k-points): 11 s on 16 vCPUs (AMD EPYC).", "HSE06 DFPT permittivity and Born charges with their ground state (12 atoms, 16 k-points): 5.8 min on 16 vCPUs (AMD EPYC).", "r²SCAN DFPT permittivity and Born charges with their ground state (12 atoms, 16 k-points): 1.9 min on 4 vCPUs (Intel Xeon).", "r²SCAN DFPT permittivity and Born charges with their ground state (12 atoms, 64 k-points, further k-points of its own for the field's response): 26 s on 16 vCPUs (AMD EPYC).", "Together these used 1.8 vCPU-hours."]}}